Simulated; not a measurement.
{"formula": "LaMgSnBi", "space_group": "Pmmm", "property": "plasma frequency and Fermi velocity", "method": {"name": "r²SCAN+rVV10", "program": "The DFT code and BoltzTraP2 26.3.1", "known_error": "In our tests on 28 metals, its plasma frequencies missed the measured ones by 13% in the median and were mostly too high, most of all in the magnets Fe and FeSn, at 1.7 and 2.6 times the measured."}, "notes": ["BoltzTraP2 interpolated the bands from 2058 irreducible k-points. The sums over the Fermi surface are at 300 K, without spin–orbit coupling. The plasma frequency is Drude's, unscreened. All electrons are taken to have one mean free path λ, which isn't calculated. Correlations that make electrons heavier are left out."], "structure": {"cell": {"a": 4.483, "b": 5.004, "c": 4.977}, "sites": [["La", "1a", 0, 0, 0], ["Mg", "1g", 0, 0.5, 0.5], ["Sn", "1d", 0.5, 0, 0.5], ["Bi", "1f", 0.5, 0.5, 0]], "relaxed_in": "r²SCAN+rVV10", "starting_structure": "a calculated one from the Alexandria database"}, "values": {"plasma_frequency_eV": 6.57, "rms_fermi_velocity_1e5_m_per_s": 9.32, "resistivity_times_mean_free_path_1e-16_ohm_m2": 11.2, "lowest_plasma_frequency_eV": 5.59, "highest_plasma_frequency_eV": 7.07, "resistivity_times_mean_free_path_along_best_axis_1e-16_ohm_m2": 10.1, "resistivity_times_mean_free_path_along_worst_axis_1e-16_ohm_m2": 14.4}, "ground_state": {"method": "r²SCAN+rVV10", "program": "dft", "energy_above_hull_meV_per_atom": 142, "magnetic_order": "none"}, "notes_on_the_results": {"notes": ["The plasma frequency is 7.07 eV along c, 6.95 along b and 5.59 along a, with a root mean square of 6.57. On their own k-mesh, these sums have 0.53 states per eV and atom at the Fermi level.", "The resistivity times λ is 10.1 × 10⁻¹⁶ Ω m² along c, 10.1 along b and 14.4 along a, with a harmonic mean of 11.2."]}, "run_times": {"this_property": ["r²SCAN+rVV10 single point with band energies (4 atoms, 420 k-points, bands at 128 k-points): 12 s on 4 vCPUs (AMD EPYC).", "r²SCAN+rVV10 single point with band energies, 6 runs (4 atoms, 420 k-points): from 7 s (bands at 305 k-points) to 17 s (bands at 2,058 k-points) on 16 vCPUs (AMD EPYC), summing to 55 s.", "BoltzTraP2, band interpolation and Boltzmann transport, 4 runs (4 atoms, 4 bands): from 11 s (735 irreducible k-points) to 31 s (2,058 irreducible k-points) on 4 vCPUs (AMD EPYC), summing to 67 s.", "Together these used 20 vCPU-minutes."]}}